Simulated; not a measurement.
{"formula": "SrCoGa4", "space_group": "Pmma", "property": "orbital make-up of the electronic states", "method": {"name": "r²SCAN, with Löwdin's projections of the states", "program": "our DFT code", "known_error": "In our tests on 61 crystals, our DFT code and VASP agreed within 0.05 eV on a centre and 1 point on a share nine times in ten, but another choice of orbitals often changes a share by 10 to 60% of itself, and typically moves a centre by 0.1 eV, or by 0.3 for an early metal's d and 0.7 for a metal's p."}, "notes": ["Our DFT code projects the states on free atoms' orbitals, made orthogonal by Löwdin's method, and our own script averages over energy, so counts and shares are approximate.", "A shell's centre is the mean energy of the middle 80% of its filled states, over all its element's atoms, and its marks are the means around their 10% and 90% points. Its count includes its share of the bonds, so a formally empty shell has one too.", "Energies are from the Fermi level, and states are counted down to −12 eV, or −17 for Ga 4s and Ga 4p. A shell may have gaps between its marks, so its centre is a mean and needn't be a level. Weight in a distant band can pull a mark far out, and the centre too.", "Densities of states are of both spins, and are converged to about 5%, except beside narrow peaks and in dips. Those at the Fermi level are averaged over about 0.1 eV, so beside a steep edge they take in its tail.", "The rest of the states lies in shells that aren't named, such as most elements' outer s, or in no orbital, as between the atoms. Most metals' empty p shells aren't projected on, so their neighbours' counts and shares take in part of that weight.", "The empty d shell of Sr is projected on for the shares, and not for the counts.", "The d shell of Sr is wide enough to take in part of the neighbours' states, so its weight at the Fermi level can be too high.", "The remaining notes are on the crystal's structure and ground state.", "r²SCAN puts the magnetic metals Cr, Fe and Co too low in energy beside many of their compounds, so one that has been made can seem unstable, most of all where that element is among its competing phases."], "structure": {"cell": {"a": 7.693, "b": 3.963, "c": 7.251}, "sites": [["Sr", "2e", 0.25, 0, 0.396], ["Co", "2e", 0.25, 0, 0.8306], ["Ga", "2a", 0, 0, 0], ["Ga", "2f", 0.25, 0.5, 0.0557], ["Ga", "4j", 0.0733, 0.5, 0.7216]], "relaxed_in": "r²SCAN", "starting_structure": "a calculated one from the Alexandria database"}, "values": {"filled_shells": {"Co 3d": {"electrons_per_atom": 8.0, "centre_eV": -1.58, "lower_mark_eV": -3.1, "upper_mark_eV": -0.6}, "Ga 4s": {"electrons_per_atom": 1.2, "centre_eV": -6.09, "lower_mark_eV": -9.9, "upper_mark_eV": -2.4}, "Ga 4p": {"electrons_per_atom": 2.2, "centre_eV": -3.22, "lower_mark_eV": -8.2, "upper_mark_eV": -0.6}}, "states_at_the_fermi_level_per_eV_per_atom": 0.33, "mean_states_per_eV_per_atom_in_ranges_from_the_fermi_level": {"−1.5 to 0 eV": 0.73, "−0.3 to 0 eV": 0.45, "0 to 0.3 eV": 0.23, "0 to 1.5 eV": 0.29}, "shares_at_the_fermi_level_percent": {"Ga 4p": 48, "Co 3d": 31, "Sr 4d": 11, "Ga 4s": 6, "the rest": 3}, "states_at_the_fermi_level_per_eV_per_atom_of_its_element": {"Sr 4d": 0.22, "Co 3d": 0.62, "Ga 4s": 0.029, "Ga 4p": 0.24}}, "ground_state": {"method": "r²SCAN", "program": "our DFT code", "energy_above_hull_meV_per_atom": 59, "magnetic_order": "none"}, "notes_on_the_results": {"notes": ["Within 1.5 eV of the Fermi level the density of states, per eV and atom and averaged over about 0.1 eV, is highest (1.06) at the lower end of that range. Within 1.5 eV of the Fermi level it is lowest (0.19) at +0.25 eV."]}, "run_times": {"this_property": ["Our DFT code, r²SCAN single point with density of states, 2 runs (12 atoms, 225 k-points, 1,377-point k-mesh for the density of states): 36 to 38 s each on 16 vCPUs (AMD EPYC).", "Of these, the runs added for the analysis of the shells (methods run: r²SCAN) used 10 vCPU-minutes.", "Of these, the runs added for the analysis of the Fermi level (methods run: r²SCAN) used 9.6 vCPU-minutes.", "A calculation may also rest on runs that weren't added for it."]}}